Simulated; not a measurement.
{"formula": "HgCdS2", "space_group": "I-42d", "property": "Raman spectrum", "method": {"name": "harmonic modes at Γ, from force constants by displacements in r²SCAN+rVV10, and Born charges and Raman tensors by perturbation theory in r²SCAN, with Placzek's formula for a powder's areas at 532 nm and 300 K, off resonance", "program": "The DFT code, with our own scripts for the modes, their symmetries and their areas", "known_error": "In our tests on 40 insulators, half of 110 measured Raman lines were met within 1.4%, and nine in ten within 7%."}, "notes": ["Strongest means of largest area. Widths aren't calculated, and a narrow line may stand taller.", "Only a few kinds of bond are examined in naming a mode's motion, so it may also stretch others.", "Polar modes are given at their transverse frequencies, with only the Raman area that is scattered within about 15 cm⁻¹ of those. Their longitudinal and oblique waves scatter at other frequencies, and are left out of the lines, the total and the shares.", "Stability away from Γ wasn't calculated.", "The values leave out spin–orbit coupling.", "The remaining notes are on the crystal's structure and ground state.", "Without spin–orbit coupling, a narrow gap in r²SCAN+rVV10 of a compound of Sb, Te, Hg or Tl can be too wide as well as too narrow."], "caution": "Some of these results are doubtful; see the notes after them.", "values": {"lines_allowed_by_symmetry": 13, "strongest_line_cm-1": null, "strongest_line_percent_of_area": null, "strongest_line_efficiency_1e-9_per_cm_per_sr": null, "total_efficiency_1e-9_per_cm_per_sr": null, "lines": [{"frequency_cm-1": 26, "symmetry": "E", "area_percent_of_strongest": null, "kinetic_energy_and_motion": "Hg 81%"}, {"frequency_cm-1": 37, "symmetry": "B2", "area_percent_of_strongest": null, "kinetic_energy_and_motion": "Cd 50%, Hg 40%"}, {"frequency_cm-1": 39, "symmetry": "B1", "area_percent_of_strongest": null, "kinetic_energy_and_motion": "Hg 69%, Cd 25%"}, {"frequency_cm-1": 55, "symmetry": "E", "area_percent_of_strongest": null, "kinetic_energy_and_motion": "Cd 67%, Hg 21%"}, {"frequency_cm-1": 114, "symmetry": "E", "area_percent_of_strongest": null, "kinetic_energy_and_motion": "Cd 59%, Hg 36%"}, {"frequency_cm-1": 128, "symmetry": "B1", "area_percent_of_strongest": null, "kinetic_energy_and_motion": "Cd 69%, Hg 29%"}, {"frequency_cm-1": 204, "symmetry": "B2", "area_percent_of_strongest": null, "kinetic_energy_and_motion": "S 82%; stretches Hg–S"}, {"frequency_cm-1": 205, "symmetry": "E", "area_percent_of_strongest": null, "kinetic_energy_and_motion": "S 80%, Cd 16%; stretches Hg–S and Cd–S"}, {"frequency_cm-1": 263, "symmetry": "E", "area_percent_of_strongest": null, "kinetic_energy_and_motion": "S 93%; stretches Hg–S"}, {"frequency_cm-1": 273, "symmetry": "A1", "area_percent_of_strongest": null, "kinetic_energy_and_motion": "S 100%; stretches Hg–S and Cd–S"}, {"frequency_cm-1": 279, "symmetry": "E", "area_percent_of_strongest": null, "kinetic_energy_and_motion": "S 89%; stretches Cd–S"}, {"frequency_cm-1": 286, "symmetry": "B1", "area_percent_of_strongest": null, "kinetic_energy_and_motion": "S 92%; stretches Cd–S and Hg–S"}, {"frequency_cm-1": 289, "symmetry": "B2", "area_percent_of_strongest": null, "kinetic_energy_and_motion": "S 91%; stretches Cd–S"}], "optical_modes_by_where_symmetry_allows_them": {"Raman": "A1 + 3B1", "Raman and infrared": "3B2 + 6E", "neither Raman nor infrared": "2A2"}, "mean_electronic_permittivity": 7.3}, "structure": {"cell": {"a": 5.866, "c": 11.767}, "sites": [["Hg", "4a", 0, 0, 0], ["Cd", "4b", 0, 0, 0.5], ["S", "8d", 0.2535, 0.25, 0.125]], "relaxed_in": "r²SCAN+rVV10", "starting_structure": "a calculated one from the Alexandria database"}, "ground_state": {"method": "r²SCAN+rVV10", "program": "dft", "energy_above_hull_meV_per_atom": 26, "magnetic_order": "none"}, "notes_on_the_results": {"notes": ["In r²SCAN+rVV10 the least direct gap is only 0.62 eV, under our limit of 0.7 eV, below which a response of third order depends strongly on the gap, and may not be converged. So the lines' areas are unsettled, and nothing that rests on them counts as a value.", "Its lines under 50 cm⁻¹ aren't counted among the strongest, in the shares or in the efficiencies. They lie close to the laser's own line, and their areas go nearly as the inverse square of an unsure frequency. As calculated, and in percent of the strongest line above 50 cm⁻¹, those areas are 30 at 26, 175 at 37 and 2 at 39 cm⁻¹.", "By the unsettled areas, the line of largest area above 50 cm⁻¹, at 205 cm⁻¹ and of symmetry E, has an efficiency of 1007 × 10⁻⁹ per cm and steradian, and 35% of the area of all the transverse lines above 50 cm⁻¹. Together, they have 2900 × 10⁻⁹ per cm and steradian.", "The line at 55 cm⁻¹ is 72% as strong as the strongest, so the calculation's error could make them change places.", "A spectrum might not resolve the strongest and the line at 203.5 cm⁻¹. As one line, they would have an efficiency of 1480 × 10⁻⁹ per cm and steradian, but only vibrations that symmetry makes equal count as one line here.", "With a least direct gap of only 0.62 eV in r²SCAN+rVV10, the Raman strengths are rough, and in our test a gap of 1.2 eV gave ZnO the wrong strongest line. They grow fast as a gap narrows, so any error in the gap shows in them, and a laser of 2.33 eV that is near the real gap, or above it, gives other strengths, by resonance."]}, "run_times": {"this_property": ["r²SCAN+rVV10 finite-difference Γ-point phonons with their ground state (8 atoms, 200 k-points): 69 s on 16 vCPUs (Intel Xeon).", "r²SCAN DFPT permittivity and Born charges with their ground state (8 atoms, 200 k-points, further k-points of its own for the field's response): 32 s on 16 vCPUs (AMD EPYC).", "r²SCAN DFPT Raman tensors and χ⁽²⁾ with their ground state (8 atoms, 4×4×4 k-mesh, 7×7×7 k-mesh for the density and further k-points of its own for the field's response): 4.2 min on 16 vCPUs (Intel Xeon).", "Together these used 94 vCPU-minutes."]}}